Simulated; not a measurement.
{"formula": "Y2Rh5SiB2", "space_group": "P4/mbm", "property": "Bader charges", "method": {"name": "r²SCAN, with Bader's analysis of the density", "program": "our DFT code", "known_error": "In our tests on over 100 crystals, our DFT code's and VASP's mean charges of an element differed by 0.01 e in the median, and by about 0.3 e at most, in perchlorates, where our DFT code's match a calculation with all the electrons."}, "notes": ["Sites are numbered by element in the order of the structure's list, and are given only where an element's atoms differ by 0.05 e or more.", "A Bader charge is not an oxidation state: in a salt it's usually smaller, and in an alloy it also counts how the atoms share the space.", "Our own script averages the atoms' charges, and gives any maximum of the density on a bond between two like atoms of a non-metal or metalloid to those atoms.", "Electrons between the atoms, as in an electride, count as an atom's unless the density has a maximum there."], "values": {"mean_charges_e": {"Y": 1.7, "Rh": -0.62, "Si": 0.22, "B": -0.25}, "charges_of_unlike_sites_e": {"Rh1": -0.55, "Rh2": -0.64}, "mean_basin_volumes_Å3": {"Y": 12.6, "Rh": 16.6, "Si": 14.0, "B": 8.2}}, "structure": {"cell": {"a": 9.308, "c": 3.204}, "sites": [["Y", "4g", 0.1759, 0.6759, 0], ["Rh", "2c", 0, 0.5, 0.5], ["Rh", "8j", 0.069, 0.215, 0.5], ["Si", "2a", 0, 0, 0], ["B", "4g", 0.3783, 0.8783, 0]], "relaxed_in": "r²SCAN", "starting_structure": "a calculated one from the Alexandria database"}, "ground_state": {"method": "r²SCAN", "program": "our DFT code", "energy_above_hull_meV_per_atom": 42, "magnetic_order": "none"}, "run_times": {"this_property": ["Our DFT code, r²SCAN single point with Bader charges (20 atoms, 324 k-points): 22 s on 16 vCPUs (Intel Xeon)."]}}